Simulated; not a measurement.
{"formula": "Ca(PF6)2", "space_group": "P-4m2", "property": "lattice thermal conductivity", "of": {"temperature_K": 300}, "method": {"name": "harmonic phonons by finite displacements in r²SCAN+rVV10", "program": "Our DFT code for the forces and phonopy 4.13 for the interpolation, with our own scripts for the force constants and sums", "known_error": "In our tests of r²SCAN, 11 of 136 crystals with a measured structure had an imaginary mode, and in 7 crystals whose lowest mode was at 20i to 73i cm⁻¹, VASP's lay within 9 cm⁻¹ of it."}, "notes": ["The remaining notes are on the crystal's structure and ground state.", "The gap of a halide in r²SCAN+rVV10 is typically 25 to 35% too narrow, by our tests."], "caution": "Some of these results are doubtful; see the notes after them.", "structure": {"cell": {"a": 5.118, "c": 7.268}, "sites": [["Ca", "1a", 0, 0, 0], ["P", "2g", 0, 0.5, 0.2537], ["F", "2g", 0, 0.5, 0.0209], ["F", "2g", 0, 0.5, 0.4674], ["F", "8l", 0.2203, 0.2743, 0.2398]], "relaxed_in": "r²SCAN+rVV10", "starting_structure": "a calculated one, made by putting other elements into a structure from the Materials Project or the Crystallography Open Database and relaxing it with the learned potential PET-OMat"}, "values": {"conductivity_W_per_m_K": null}, "ground_state": {"method": "r²SCAN+rVV10", "program": "our DFT code", "energy_above_hull_meV_per_atom": 21, "magnetic_order": "none"}, "notes_on_the_results": {"notes": ["No conductivity was calculated, since the Boltzmann equation needs every phonon to be real.", "There are imaginary modes at 3 of the 6 wavevectors that were calculated. The lowest calculated mode is 56i cm⁻¹ at Γ. It has 98% of its kinetic energy on F. F moves furthest. So the crystal would distort at 0 K, unless zero-point motion prevents it. Heat can make such a structure stable, which harmonic phonons can't show."]}, "run_times": {"this_property": ["Our DFT code, r²SCAN+rVV10 single point, 15 runs (15 atoms, 64 k-points): 12 to 16 s each on 4 vCPUs (AMD EPYC), summing to 3.6 min.", "Our DFT code, r²SCAN+rVV10 single point, 47 runs (30 atoms, 32 k-points): 7 to 14 s each on 16 vCPUs (AMD EPYC), summing to 8.1 min.", "Our DFT code, r²SCAN DFPT permittivity and Born charges with their ground state (15 atoms, 64 k-points, further k-points of its own for the field's response): 10 s on 16 vCPUs (AMD EPYC).", "phonopy, phonon spectrum and thermal properties from given force constants (15 atoms): 3 s on 4 vCPUs (AMD EPYC).", "phonopy, phonon density of states from given force constants (15 atoms): 2 s on 4 vCPUs (AMD EPYC).", "Together these used 2.4 vCPU-hours."]}}